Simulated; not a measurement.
{"formula": "Cs2MgH4", "space_group": "Pnma", "property": "phonon spectrum", "method": {"name": "harmonic phonons by finite displacements in r²SCAN", "program": "The DFT code for the forces and phonopy 4.13 for the interpolation, with our own scripts for the force constants and sums", "known_error": "In our tests of r²SCAN on insulators without moments, the highest optical frequency at Γ, without any longitudinal shift, was typically 1.3% from the measured one (91 crystals) and the entropy at 298 K 1.2% (62), with nine in ten within about 6 and 4%, but one soft polar mode was 30% too low."}, "notes": ["The force constants are from frozen waves at 8 distinct wavevectors, on a superlattice that is at least 13 Å across.", "The LO–TO splitting is from Born charges and ε∞ found by perturbation theory with r²SCAN.", "The sums over the modes are given whether or not the crystal survives to each temperature, and leave out anharmonicity and thermal expansion.", "An instability between the calculated wavevectors could be missed, as could a weak one to a uniform strain.", "The Debye temperature is that of a Debye spectrum with the same mean frequency, and can lie far from the usual one, which rests on the sound waves.", "The dispersion's lines are in the reciprocal axes of the conventional cell, and run from Γ up to the wave that doubles the primitive cell. A point with * is interpolated, which is least sure for the lowest branches, and can make a real mode imaginary. At ζ = 0 the longitudinal modes have their shift for that direction.", "Wavevectors q are in the reciprocal axes of the conventional cell.", "The remaining notes are on the crystal's structure and ground state.", "The gap in r²SCAN is typically 20 to 30% too narrow, by our tests."], "values": {"has_imaginary_modes": false, "highest_frequency_cm-1": 1349, "optical_frequencies_at_gamma_cm-1": [31, 34, 38, 39, 39, 39, 39, 42, 45, 45, 47, 48, 50, 50, 52, 54, 55, 57, 61, 65, 71, 115, 123, 131, 134, 135, 142, 148, 150, 151, 153, 158, 160, 211, 224, 254, 255, 286, 292, 295, 299, 316, 321, 321, 342, 545, 554, 561, 565, 574, 576, 580, 586, 587, 590, 599, 605, 605, 607, 609, 647, 658, 671, 690, 720, 1207, 1214, 1219, 1225, 1228, 1233, 1234, 1235, 1235, 1236, 1237, 1264, 1341, 1343, 1344, 1349], "frequencies_at_zone_boundary_cm-1": {"q = (0, 0, 1/2)": [22, 22, 22, 22, 34, 34, 39, 39, 41, 41, 44, 44, 48, 48, 48, 48, 51, 51, 53, 53, 56, 56, 69, 69, 120, 120, 133, 133, 145, 145, 150, 150, 155, 155, 167, 167, 231, 231, 252, 252, 277, 277, 302, 302, 315, 315, 334, 334, 559, 559, 568, 568, 577, 577, 580, 580, 595, 595, 608, 608, 626, 626, 631, 631, 686, 686, 716, 716, 1210, 1210, 1228, 1228, 1233, 1233, 1234, 1234, 1236, 1236, 1269, 1269, 1343, 1343, 1346, 1346], "q = (1/2, 0, 0)": [28, 28, 28, 28, 39, 39, 41, 41, 43, 43, 44, 44, 47, 47, 51, 51, 53, 53, 55, 55, 57, 57, 64, 64, 121, 121, 132, 132, 139, 139, 146, 146, 155, 155, 167, 167, 216, 216, 269, 269, 287, 287, 293, 293, 331, 331, 335, 335, 557, 557, 560, 560, 573, 573, 574, 574, 598, 598, 600, 600, 605, 605, 621, 621, 715, 715, 739, 739, 1210, 1210, 1222, 1222, 1234, 1234, 1235, 1235, 1247, 1247, 1262, 1262, 1345, 1345, 1348, 1348], "q = (1/2, 0, 1/2)": [31, 31, 31, 31, 34, 34, 35, 35, 46, 46, 46, 46, 49, 49, 51, 51, 51, 51, 56, 56, 59, 59, 61, 61, 122, 122, 131, 131, 141, 141, 145, 145, 159, 159, 163, 163, 236, 236, 250, 250, 288, 288, 294, 294, 333, 333, 336, 336, 558, 558, 567, 567, 574, 574, 581, 581, 588, 588, 598, 598, 605, 605, 622, 622, 724, 724, 728, 728, 1212, 1212, 1221, 1221, 1234, 1234, 1234, 1234, 1252, 1252, 1256, 1256, 1344, 1344, 1348, 1348], "q = (0, 1/2, 0)": [33, 33, 35, 35, 35, 35, 41, 41, 42, 42, 45, 45, 46, 46, 47, 47, 55, 55, 55, 55, 58, 58, 63, 63, 132, 132, 141, 141, 143, 143, 150, 150, 152, 152, 153, 153, 252, 252, 263, 263, 299, 299, 307, 307, 330, 330, 344, 344, 550, 550, 551, 551, 573, 573, 593, 593, 599, 599, 613, 613, 655, 655, 667, 667, 683, 683, 691, 691, 1210, 1210, 1211, 1211, 1225, 1225, 1230, 1230, 1252, 1252, 1290, 1290, 1340, 1340, 1341, 1341], "q = (0, 1/2, 1/2)": [33, 33, 35, 35, 37, 37, 40, 40, 43, 43, 43, 43, 47, 47, 48, 48, 50, 50, 56, 56, 59, 59, 64, 64, 129, 129, 141, 141, 144, 144, 150, 150, 152, 152, 154, 154, 247, 247, 267, 267, 291, 291, 320, 320, 321, 321, 349, 349, 547, 547, 558, 558, 568, 568, 593, 593, 599, 599, 611, 611, 654, 654, 660, 660, 685, 685, 699, 699, 1210, 1210, 1210, 1210, 1226, 1226, 1229, 1229, 1252, 1252, 1289, 1289, 1339, 1339, 1342, 1342], "q = (1/2, 1/2, 0)": [35, 35, 35, 35, 41, 41, 41, 41, 45, 45, 45, 45, 49, 49, 49, 49, 56, 56, 56, 56, 62, 62, 62, 62, 139, 139, 139, 139, 140, 140, 140, 140, 153, 153, 153, 153, 273, 273, 273, 273, 301, 301, 301, 301, 331, 331, 331, 331, 552, 552, 552, 552, 584, 584, 584, 584, 605, 605, 605, 605, 638, 638, 638, 638, 713, 713, 713, 713, 1211, 1211, 1211, 1211, 1228, 1228, 1228, 1228, 1268, 1268, 1268, 1268, 1343, 1343, 1343, 1343], "q = (1/2, 1/2, 1/2)": [36, 36, 36, 36, 41, 41, 41, 41, 43, 43, 43, 43, 51, 51, 51, 51, 56, 56, 56, 56, 61, 61, 61, 61, 135, 135, 135, 135, 143, 143, 143, 143, 154, 154, 154, 154, 270, 270, 270, 270, 304, 304, 304, 304, 331, 331, 331, 331, 555, 555, 555, 555, 582, 582, 582, 582, 606, 606, 606, 606, 631, 631, 631, 631, 717, 717, 717, 717, 1211, 1211, 1211, 1211, 1228, 1228, 1228, 1228, 1268, 1268, 1268, 1268, 1343, 1343, 1343, 1343]}, "dispersion_cm-1": {"(ζ, 0, 0)": {"ζ = 0": [0, 0, 0, 31, 34, 38, 39, 39, 39, 39, 43, 45, 45, 47, 48, 50, 51, 52, 54, 55, 57, 61, 65, 71, 115, 123, 131, 134, 135, 142, 148, 151, 153, 158, 159, 176, 211, 224, 254, 255, 286, 292, 295, 299, 316, 321, 322, 342, 545, 554, 561, 565, 574, 580, 585, 586, 587, 590, 599, 605, 607, 609, 647, 658, 671, 683, 720, 761, 1207, 1214, 1219, 1225, 1233, 1234, 1235, 1235, 1236, 1237, 1262, 1286, 1341, 1343, 1344, 1349], "ζ = 1/4*": [16, 16, 27, 32, 35, 38, 39, 40, 40, 40, 44, 45, 46, 48, 48, 51, 51, 52, 54, 55, 59, 60, 65, 66, 117, 123, 131, 134, 135, 141, 145, 151, 154, 157, 161, 173, 212, 221, 260, 264, 284, 292, 294, 294, 326, 326, 326, 341, 549, 555, 562, 565, 574, 576, 577, 582, 589, 594, 599, 606, 607, 607, 628, 636, 700, 702, 724, 756, 1208, 1212, 1220, 1224, 1233, 1234, 1235, 1235, 1238, 1245, 1258, 1279, 1343, 1345, 1345, 1349], "ζ = 1/2": [28, 28, 28, 28, 39, 39, 41, 41, 43, 43, 44, 44, 47, 47, 51, 51, 53, 53, 55, 55, 57, 57, 64, 64, 121, 121, 132, 132, 139, 139, 146, 146, 155, 155, 167, 167, 216, 216, 269, 269, 287, 287, 293, 293, 331, 331, 335, 335, 557, 557, 560, 560, 573, 573, 574, 574, 598, 598, 600, 600, 605, 605, 621, 621, 715, 715, 739, 739, 1210, 1210, 1222, 1222, 1234, 1234, 1235, 1235, 1247, 1247, 1262, 1262, 1345, 1345, 1348, 1348]}, "(0, ζ, 0)": {"ζ = 0": [0, 0, 0, 31, 34, 38, 39, 39, 39, 39, 43, 45, 45, 47, 48, 50, 51, 52, 55, 55, 57, 61, 65, 71, 123, 131, 134, 135, 142, 148, 150, 151, 153, 158, 160, 161, 211, 224, 254, 255, 286, 294, 295, 299, 316, 321, 321, 342, 545, 561, 565, 574, 574, 576, 586, 587, 590, 599, 605, 605, 607, 609, 647, 658, 671, 690, 720, 720, 1207, 1214, 1219, 1225, 1228, 1233, 1235, 1235, 1236, 1237, 1264, 1288, 1341, 1343, 1344, 1349], "ζ = 1/4*": [20, 20, 32, 34, 34, 37, 37, 40, 42, 42, 43, 45, 46, 46, 48, 49, 50, 50, 56, 57, 58, 59, 63, 69, 130, 132, 137, 140, 141, 144, 149, 151, 152, 155, 156, 159, 236, 238, 256, 269, 283, 289, 298, 318, 320, 325, 328, 347, 546, 555, 557, 561, 575, 575, 585, 592, 595, 599, 602, 614, 628, 644, 657, 659, 670, 683, 707, 714, 1207, 1212, 1215, 1220, 1225, 1227, 1231, 1231, 1246, 1247, 1278, 1290, 1341, 1341, 1342, 1345], "ζ = 1/2": [33, 33, 35, 35, 35, 35, 41, 41, 42, 42, 45, 45, 46, 46, 47, 47, 55, 55, 55, 55, 58, 58, 63, 63, 132, 132, 141, 141, 143, 143, 150, 150, 152, 152, 153, 153, 252, 252, 263, 263, 299, 299, 307, 307, 330, 330, 344, 344, 550, 550, 551, 551, 573, 573, 593, 593, 599, 599, 613, 613, 655, 655, 667, 667, 683, 683, 691, 691, 1210, 1210, 1211, 1211, 1225, 1225, 1230, 1230, 1252, 1252, 1290, 1290, 1340, 1340, 1341, 1341]}, "(0, 0, ζ)": {"ζ = 0": [0, 0, 0, 31, 35, 38, 39, 39, 39, 39, 43, 45, 45, 47, 48, 50, 52, 54, 54, 55, 57, 61, 65, 71, 115, 123, 131, 135, 142, 148, 149, 150, 153, 158, 160, 172, 211, 224, 254, 255, 286, 292, 295, 300, 316, 321, 321, 342, 554, 561, 565, 574, 576, 580, 586, 587, 590, 599, 605, 605, 607, 609, 647, 658, 668, 690, 714, 720, 1207, 1214, 1225, 1228, 1233, 1234, 1234, 1235, 1235, 1236, 1264, 1274, 1341, 1343, 1345, 1349], "ζ = 1/4*": [11, 12, 19, 29, 31, 36, 37, 40, 41, 42, 43, 45, 45, 48, 48, 49, 52, 53, 53, 54, 55, 59, 66, 70, 117, 122, 132, 134, 143, 147, 149, 150, 154, 157, 162, 171, 217, 233, 246, 259, 280, 286, 296, 306, 311, 320, 326, 340, 556, 563, 563, 575, 576, 579, 579, 584, 592, 598, 607, 608, 612, 615, 640, 647, 677, 690, 714, 719, 1208, 1212, 1226, 1228, 1233, 1233, 1234, 1234, 1235, 1236, 1265, 1273, 1342, 1343, 1345, 1348], "ζ = 1/2": [22, 22, 22, 22, 34, 34, 39, 39, 41, 41, 44, 44, 48, 48, 48, 48, 51, 51, 53, 53, 56, 56, 69, 69, 120, 120, 133, 133, 145, 145, 150, 150, 155, 155, 167, 167, 231, 231, 252, 252, 277, 277, 302, 302, 315, 315, 334, 334, 559, 559, 568, 568, 577, 577, 580, 580, 595, 595, 608, 608, 626, 626, 631, 631, 686, 686, 716, 716, 1210, 1210, 1228, 1228, 1233, 1233, 1234, 1234, 1236, 1236, 1269, 1269, 1343, 1343, 1346, 1346]}}, "density_of_states": {"bin_width_cm-1": 100, "percent_of_modes": [29, 14, 8, 6, 0, 12, 8, 3, 0, 0, 0, 0, 14, 5]}, "mean_frequency_cm-1": 463, "mean_frequency_by_element_cm-1": {"Cs": 49, "Mg": 211, "H": 733}, "debye_temperature_of_the_mean_frequency_K": 888, "widest_gap_cm-1": 446, "branch_groups": [{"branches": 24, "range_cm-1": [0, 71], "kinetic_energy_percent": {"Cs": 98}}, {"branches": 12, "range_cm-1": [115, 176], "kinetic_energy_percent": {"Mg": 84, "H": 12}}, {"branches": 12, "range_cm-1": [211, 349], "kinetic_energy_percent": {"H": 98}}, {"branches": 20, "range_cm-1": [545, 761], "kinetic_energy_percent": {"H": 96}}, {"branches": 12, "range_cm-1": [1207, 1291], "kinetic_energy_percent": {"H": 97}}, {"branches": 4, "range_cm-1": [1339, 1349], "kinetic_energy_percent": {"H": 100}}], "zero_point_energy_meV_per_atom": 86.1, "vibrational_free_energy_meV_per_atom": {"50 K": 85, "100 K": 80, "200 K": 63, "298 K": 38, "600 K": -69, "1000 K": -262}, "vibrational_entropy_J_per_K_mol_atoms": {"50 K": 6.2, "100 K": 12.3, "200 K": 20.8, "298 K": 27.0, "600 K": 40.5, "1000 K": 52.0}, "isochoric_heat_capacity_J_per_K_mol_atoms": {"50 K": 7.2, "100 K": 10.4, "200 K": 14.3, "298 K": 16.9, "600 K": 21.4, "1000 K": 23.4}, "isochoric_specific_heat_at_298_K_J_per_g_K": 0.403, "mean_on_site_force_constant_N_per_m": {"Cs": 23, "Mg": 135, "H": 41}, "rms_displacement_along_one_axis_at_298_K_Å": {"Cs": 0.179, "Mg": 0.153, "H": 0.25}, "rms_displacement_along_one_axis_at_0_K_Å": {"Cs": 0.054, "Mg": 0.07, "H": 0.183}, "rms_displacement_by_axis_at_298_K_Å": {"Cs": {"a": 0.17, "b": 0.181, "c": 0.185}, "Mg": {"a": 0.151, "b": 0.155, "c": 0.151}, "H": {"a": 0.233, "b": 0.256, "c": 0.26}}}, "structure": {"cell": {"a": 8.62, "b": 6.563, "c": 11.546}, "sites": [["Cs", "4c", 0.0139, 0.25, 0.1944], ["Cs", "4c", 0.3417, 0.25, 0.9078], ["Mg", "4c", 0.2666, 0.25, 0.5808], ["H", "4c", 0.1929, 0.25, 0.43], ["H", "4c", 0.4804, 0.25, 0.5902], ["H", "8d", 0.1873, 0.02, 0.6509]], "relaxed_in": "r²SCAN", "starting_structure": "a measured one, of the deuterated compound, from the Crystallography Open Database"}, "ground_state": {"method": "r²SCAN", "program": "dft", "energy_above_hull_meV_per_atom": 6, "magnetic_order": "none"}, "notes_on_the_results": {"notes": ["The optical frequencies at Γ are without the shift of the longitudinal modes, which takes none above the highest.", "The zone's boundary is listed only where a wave doubles the cell. The softest mode there has 92% of its kinetic energy on Cs, and moves the atoms mostly along a. Cs moves furthest."]}, "run_times": {"this_property": ["r²SCAN single point (28 atoms, 32 k-points): 39 s on 4 vCPUs (AMD EPYC).", "r²SCAN single point, 109 runs: from 7 s (28 atoms, 32 k-points) to 33 s (56 atoms, 16 k-points) on 16 vCPUs (AMD EPYC), summing to 38 min.", "r²SCAN DFPT permittivity and Born charges with their ground state (28 atoms, 18 k-points, further k-points of its own for the field's response): 26 s on 16 vCPUs (AMD EPYC).", "phonopy, phonon spectrum and thermal properties from given force constants (28 atoms): 11 s on 4 vCPUs (Intel Xeon).", "phonopy, phonon density of states from given force constants (28 atoms): 2 s on 4 vCPUs (Intel Xeon).", "phonopy, phonon dispersion from given force constants (28 atoms): 2 s on 4 vCPUs (Intel Xeon).", "Together these used 10 vCPU-hours."]}}